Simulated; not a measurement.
{"formula": "Pd5InAs", "space_group": "P4/mmm", "property": "optical response and colour of a metal", "method": {"name": "r²SCAN", "program": "dft", "known_error": "In our tests on 21 metals, its reflectance near 633 nm missed the measured one by 4 percentage points in the median, but by 19 to 28 in copper, TiN and AuAl₂, and in an earlier test by 38 in VN."}, "notes": ["The spectrum is that of independent particles, without local fields or spin–orbit coupling. The free electrons' damping isn't calculated, but taken as 0.1 eV. The transitions between bands are smeared by 0.1 eV, and their lifetimes, which would smooth peaks and dips, are left out.", "A reflectance is a flat surface's at normal incidence, and the colour is that of its mirror reflection in daylight. They and ε are means over polarisations. The film is free-standing and has that mean ε, and the sunlight is AM1.5G. The sphere is far smaller than the wavelength, and a value for a range is a mean over photon energy.", "The lowest plasmon is taken as the first energy at which ε₁ rises through zero with an ε₂ under 2, or under 5 if that zero is sharp."], "structure": {"cell": {"a": 4.009, "c": 7.036}, "sites": [["Pd", "1a", 0, 0, 0], ["Pd", "4i", 0, 0.5, 0.2881], ["In", "1c", 0.5, 0.5, 0], ["As", "1b", 0, 0, 0.5]], "relaxed_in": "r²SCAN", "starting_structure": "a calculated one from the Materials Project"}, "values": {"unscreened_plasma_energy_of_free_electrons_eV": 3.29, "least_unscreened_plasma_energy_over_polarisations_eV": 3.09, "polarisation_of_plasmon_and_onset": "along c", "lowest_plasmon_eV": null, "interband_onset_eV": null, "reflectance_percent": {"450 nm": 58, "550 nm": 66, "633 nm": 65, "650 nm": 64}, "permittivity_at_633_nm": {"ε1": -7.7, "ε2": 28}, "interband_ε2": {"0.5 eV": 29, "0.75 eV": 41, "1 eV": 76, "1.25 eV": 46, "1.5 eV": 34, "2 eV": 27, "3 eV": 10, "5 eV": 5.3}, "plasmonic_quality_−ε1/ε2_at_633_nm": 0.28, "colour_CIELAB": {"L*": 85, "a*": -3, "b*": 6, "C*": 6}, "sunlight_absorbed_by_an_opaque_piece_percent": 36, "daylight_through_a_10_nm_film_percent": 20, "width_of_hyperbolic_range_eV": 0.0, "absorption_of_a_small_sphere_in_water_um2_per_um3": {"400 to 700 nm": 17, "700 to 1350 nm": 3.6}, "mean_interband_ε2_from_800_to_2500_nm": 47}, "ground_state": {"method": "r²SCAN", "program": "dft", "energy_above_hull_meV_per_atom": 0, "magnetic_order": "none"}, "notes_on_the_results": {"notes": ["The free electrons' plasma energy is 3.29 eV (3.1 across c and 3.6 along c). The plasmon is given for light polarised along c, where the crystal conducts best. That polarisation's ε₁ first rises through zero at 0.47 eV, but with an ε₂ of 28 that is too damped to count as a plasmon. That polarisation has no plasmon up to 24 eV.", "Up to 8 eV, the mean ε₂ of the transitions between bands has a local peak of 75 at 1.0 eV. For light polarised along c, the ε₂ of the transitions between bands is already over 1 at 0.3 eV, the lowest energy that is looked at, so no onset is given.", "At 633 nm, depending on the polarisation, it reflects 66% across c and 62% along c, a contrast of 4 points.", "The absorption of a small sphere of it in water has no strong, clear peak between 0.5 and 5 eV, but rises to 75 μm² per μm³ by 5 eV. The sphere's plasmon needs ε₁ near −3.5 and a small ε₂.", "From 4.67 eV to 5.63 eV, ε₁ is negative for one polarisation and positive for another, and that is the widest of several such stretches. But to count as hyperbolic it has to be larger in size than ε₂ in both, and no such range is 0.05 eV wide. Within that stretch it comes nearest at 5.10 eV, where ε is −0.88 + 5.1i across c and 0.89 + 5.0i along c."]}, "run_times": {"this_property": ["r²SCAN single point with independent-particle optics (7 atoms, 512 k-points, 60 empty bands): 13 min on 4 vCPUs (AMD EPYC)."]}}